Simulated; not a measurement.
{"formula": "SrInAl", "space_group": "Pnma", "property": "optical response and colour of a metal", "method": {"name": "r²SCAN", "program": "dft", "known_error": "In our tests on 21 metals, its reflectance near 633 nm missed the measured one by 4 percentage points in the median, but by 19 to 28 in copper, TiN and AuAl₂, and in an earlier test by 38 in VN."}, "notes": ["The spectrum is that of independent particles, without local fields or spin–orbit coupling. The free electrons' damping isn't calculated, but taken as 0.1 eV. The transitions between bands are smeared by 0.1 eV, and their lifetimes, which would smooth peaks and dips, are left out.", "A reflectance is a flat surface's at normal incidence, and the colour is that of its mirror reflection in daylight. They and ε are means over polarisations. The film is free-standing and has that mean ε, and the sunlight is AM1.5G. The sphere is far smaller than the wavelength, and a value for a range is a mean over photon energy.", "The lowest plasmon is taken as the first energy at which ε₁ rises through zero with an ε₂ under 2, or under 5 if that zero is sharp. The strongest peak of energy loss can lie far higher. Over 8 eV ε₁ often grazes zero, so the plasmon can be many eV wide, and another zero could have counted. Its energy hasn't been tested against measurement."], "structure": {"cell": {"a": 8.06, "b": 4.949, "c": 8.226}, "sites": [["Sr", "4c", 0.001, 0.25, 0.2041], ["In", "4c", 0.1886, 0.25, 0.5894], ["Al", "4c", 0.3182, 0.25, 0.9118]], "relaxed_in": "r²SCAN", "starting_structure": "a calculated one from the Alexandria database"}, "values": {"unscreened_plasma_energy_of_free_electrons_eV": 2.58, "least_unscreened_plasma_energy_over_polarisations_eV": 2.09, "polarisation_of_plasmon_and_onset": "along b", "lowest_plasmon_eV": 11.47, "interband_onset_eV": null, "reflectance_percent": {"450 nm": 60, "550 nm": 63, "633 nm": 57, "650 nm": 56}, "permittivity_at_633_nm": {"ε1": 8.7, "ε2": 30}, "interband_ε2": {"0.5 eV": 22, "0.75 eV": 23, "1 eV": 28, "1.25 eV": 27, "1.5 eV": 26, "2 eV": 31, "3 eV": 17, "5 eV": 3.5}, "colour_CIELAB": {"L*": 82, "a*": -3, "b*": 0, "C*": 3}, "sunlight_absorbed_by_an_opaque_piece_percent": 43, "daylight_through_a_10_nm_film_percent": 14, "width_of_hyperbolic_range_eV": 0.0, "absorption_of_a_small_sphere_in_water_um2_per_um3": {"400 to 700 nm": 11, "700 to 1350 nm": 3.8}, "mean_interband_ε2_from_800_to_2500_nm": 26}, "ground_state": {"method": "r²SCAN", "program": "dft", "energy_above_hull_meV_per_atom": 17, "magnetic_order": "none"}, "notes_on_the_results": {"notes": ["The free electrons' plasma energy is 2.58 eV (2.1 along a, 3.2 along b and 2.4 along c). The plasmon is given for light polarised along b, where the crystal conducts best. That polarisation's ε₁ first rises through zero at 0.50 eV, but with an ε₂ of 37 that is too damped to count as a plasmon. The lowest zero that is sharp, or has little loss, is the plasmon at 11.47 eV.", "Up to 8 eV, the mean ε₂ of the transitions between bands has a local peak of 33 at 2.1 eV. For light polarised along b, the ε₂ of the transitions between bands is already over 1 at 0.3 eV, the lowest energy that is looked at, so no onset is given. A clear window, in which it stays under 1 just above the plasmon, is looked for only where the plasmon lies under 5 eV.", "At 633 nm, depending on the polarisation, it reflects 57% along a, 55% along b and 59% along c, a contrast of 4 points.", "The absorption of a small sphere of it in water has no strong, clear peak between 0.5 and 5 eV, but rises to 147 μm² per μm³ by 5 eV. The sphere's plasmon needs ε₁ near −3.5 and a small ε₂.", "From 0.33 eV to 0.50 eV, ε₁ is negative for one polarisation and positive for another, and that is the widest of several such stretches. But to count as hyperbolic it has to be larger in size than ε₂ in both, and no such range is 0.05 eV wide. Within that stretch it comes nearest at 0.40 eV, where ε is 6.5 + 16i along a, −17 + 43i along b and 9.5 + 35i along c."]}, "run_times": {"this_property": ["r²SCAN single point with independent-particle optics (12 atoms, 180 k-points, 45-point k-mesh for the optics, 164 bands, k·p interpolation between the k-points): 1.9 min on 4 vCPUs (AMD EPYC)."]}}